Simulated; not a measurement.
{"formula": "Rh3In2S2", "space_group": "R-3m", "property": "surface energy and work function", "of": {"face": "(0 0 0 1)", "termination": "half a plane of In, with S at 0.66 Å beneath it as cut"}, "method": {"name": "r²SCAN on a slab", "program": "dft", "known_error": "In our r²SCAN tests, work functions were 0.2 eV too low on average and up to 0.7 (37 faces of 16 crystals), and five elements' mean surface energies within 21% of measurement; compounds' are untested."}, "notes": ["The surface stress is rough: in our test on one face of a metal, it went from 0.8 to 1.9 N/m with the mesh and the thickness.", "The cut leaves half of one plane on each side, and a face that ends in a whole plane can have very different values.", "The slab is bare and stoichiometric. A learned potential (PET-OMat) chose its cut and starting positions, from which r²SCAN relaxed it. A reconstruction may have been missed, and no other thickness was tried."], "values": {"surface_energy_J_per_m2": 0.74, "work_function_eV": 4.71, "tensile_surface_stress_averaged_over_directions_N_per_m": 0.9, "outer_atoms_move_out_from_slab_middle_A": {"In": -0.04}}, "structure": {"cell": {"a": 5.632, "c": 13.608}, "sites": [["Rh", "9d", 0.5, 0, 0.5], ["In", "3a", 0, 0, 0], ["In", "3b", 0, 0, 0.5], ["S", "6c", 0, 0, 0.2851]], "relaxed_in": "r²SCAN", "starting_structure": "a calculated one from the Materials Project", "slab": {"atoms": 42, "thickness_A": 13.6, "surface_cell": {"a": 5.63, "b": 9.76, "gamma": 90.0}}}, "ground_state": {"method": "r²SCAN", "program": "dft", "energy_above_hull_meV_per_atom": 0, "magnetic_order": "none"}, "notes_on_the_results": {"notes": ["The cut breaks 10.9 Rh–In (2.79 Å) and 7.3 In–S (2.92 Å) bonds per nm², besides 10.9 In–S (3.32 Å) contacts, for the two new faces together.", "Another cut of this face gives 0.78 J/m², as the mean of its two sides."]}, "run_times": {"this_property": ["The learned potential PET-OMat, first guess at the structure, which DFT may not use (7 atoms): 10 s on 4 vCPUs (Intel Xeon).", "The learned potential PET-OMat, screening and relaxations of candidate slabs, 3 runs (at most 112 atoms): from 47 s (1 face) to 4.2 min (12 faces) on 16 vCPUs (AMD EPYC), summing to 6.0 min.", "r²SCAN relaxation in a fixed cell, 5 runs (cell with vacuum): from 20 s (21 atoms, 49 k-points, 5 steps) to 68 s (28 atoms, 49 k-points, 6 steps) on 16 vCPUs (AMD EPYC), summing to 3.9 min.", "r²SCAN single point, 7 runs: from 19 s (21 atoms, 100 k-points, cell with vacuum) to 76 s (42 atoms, 60 k-points, cell with vacuum) on 16 vCPUs (AMD EPYC), summing to 6.3 min.", "r²SCAN single point, 3 runs (7 atoms): from 38 s (1,500 k-points) to 84 s (1,700 k-points) on 4 vCPUs (AMD EPYC), summing to 2.7 min.", "Together these used 4.5 vCPU-hours.", "These runs were for 5 cuts of its faces together."]}}